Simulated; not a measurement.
{"formula": "La2Rh4ZnAs3", "space_group": "P-4m2", "property": "electric field gradients and quadrupole couplings", "method": {"name": "r²SCAN", "program": "dft", "known_error": "In our tests on 74 crystals, 83 quadrupole couplings of various elements lay typically 10% from the measured ones, and within 25% four times in five, though small ones can be far off."}, "notes": ["The gradients are for atoms at rest. Vzz is the tensor's principal value of largest size. A coupling is the size of eQVzz/h, for the isotope's tabulated quadrupole moment Q (Stone, IAEA, INDC(NDS)-0833, 2021). A site's number counts its element's sites in the structure's order."], "caution": "Some of these results are doubtful; see the notes after them.", "values": {"sites": {"La": {"Vzz_1e21_V_per_m2": -1.12, "asymmetry": 0.39, "isotope": "139La", "quadrupole_coupling_size_MHz": 5.59, "highest_NQR_line_MHz": 1.18}, "Rh1": {"Vzz_1e21_V_per_m2": -4.53, "asymmetry": 0.0}, "Rh2": {"Vzz_1e21_V_per_m2": -2.21, "asymmetry": 0.0}, "Rh3": {"Vzz_1e21_V_per_m2": 10.4, "asymmetry": 0.21}, "Zn": {"Vzz_1e21_V_per_m2": 1.53, "asymmetry": 0.0, "isotope": "67Zn", "quadrupole_coupling_size_MHz": 4.52, "highest_NQR_line_MHz": 1.36}, "As1": {"Vzz_1e21_V_per_m2": -3.05, "asymmetry": 0.0, "Vzz_axis": "along c", "isotope": "75As", "quadrupole_coupling_size_MHz": 22.9, "highest_NQR_line_MHz": 11.5}, "As2": {"Vzz_1e21_V_per_m2": -3.58, "asymmetry": 0.53, "Vzz_axis": "along c (towards a neighbouring Rh)", "isotope": "75As", "quadrupole_coupling_size_MHz": 26.9, "highest_NQR_line_MHz": 14.1}}}, "structure": {"cell": {"a": 4.244, "c": 10.202}, "sites": [["La", "2g", 0, 0.5, 0.2541], ["Rh", "1a", 0, 0, 0], ["Rh", "1b", 0.5, 0.5, 0], ["Rh", "2g", 0, 0.5, 0.6267], ["Zn", "1c", 0.5, 0.5, 0.5], ["As", "1d", 0, 0, 0.5], ["As", "2g", 0, 0.5, 0.865]], "relaxed_in": "r²SCAN", "starting_structure": "a calculated one from the Alexandria database"}, "ground_state": {"method": "r²SCAN", "program": "dft", "energy_above_hull_meV_per_atom": 27, "magnetic_order": "none"}, "notes_on_the_results": {"notes": ["By Löwdin's projections, As1's p orbital along the axis of Vzz holds 1.23 electrons, and the two across it 1.27 each on average; As2's p orbital along the axis of Vzz holds 1.20 electrons, and the two across it 1.18 each on average. These counts move charge from anions to cations, so they compare only between sites with like neighbours, and to about 0.03 electron. In our tests an imbalance of under 0.2 electron followed the gradient poorly.", "At La, Rh1, Rh2, Rh3 and Zn, a coarser mesh of k-points may change the gradient by up to a quarter, or by 0.04 × 10²¹ V/m² where it is small."]}, "run_times": {"this_property": ["r²SCAN single point with electric field gradients (10 atoms, 2,250 k-points): 40 s on 16 vCPUs (AMD EPYC).", "r²SCAN single point with electric field gradients (10 atoms, 968 k-points): 64 s on 4 vCPUs (AMD EPYC).", "r²SCAN single point (10 atoms, 486 k-points): 57 s on 4 vCPUs (AMD EPYC).", "Together these used 19 vCPU-minutes."]}}